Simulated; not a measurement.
{"formula": "ZnS", "space_group": "P3m1", "property": "orbital make-up of the electronic states", "method": {"name": "r²SCAN, with Löwdin's projections of the states", "program": "our DFT code", "known_error": "In our tests on 61 crystals, our DFT code and VASP agreed within 0.05 eV on a centre and 1 point on a share nine times in ten, but another choice of orbitals often changes a share by 10 to 60% of itself, and typically moves a centre by 0.1 eV, or by 0.3 for an early metal's d and 0.7 for a metal's p."}, "notes": ["Our DFT code projects the states on free atoms' orbitals, made orthogonal by Löwdin's method, and our own script averages over energy, so counts and shares are approximate.", "A shell's centre is the mean energy of the middle 80% of its filled states, over all its element's atoms, and its marks are the means around their 10% and 90% points. Its count includes its share of the bonds, so a formally empty shell has one too.", "In our tests against measurement (in arXiv:1505.05245 and arXiv:2007.11150), r²SCAN put the d states of Zn and Cd 1.6 to 3.2 eV too high.", "Energies are from the valence-band top, and states are counted down to −17 eV. A shell may have gaps between its marks, so its centre is a mean and needn't be a level. Weight in a distant band can pull a mark far out, and the centre too.", "The shares of the highest filled and the lowest empty state are means over any states that are degenerate with them. Those within 0.3 eV can differ, since a flatter band nearby can outweigh that state.", "The remaining notes are on the crystal's structure and ground state.", "The gap in r²SCAN is typically 20 to 30% too narrow, by our tests."], "caution": "Some of these results are doubtful; see the notes after them.", "values": {"filled_shells": {"Zn 3d": {"electrons_per_atom": 10.0, "centre_eV": -6.13, "lower_mark_eV": -6.5, "upper_mark_eV": -5.2}, "S 3p": {"electrons_per_atom": 5.2, "centre_eV": -2.63, "lower_mark_eV": -5.8, "upper_mark_eV": -0.8}}, "shares_within_0.3_eV_of_the_valence_band_top_percent": {"S 3p": 88, "Zn 3d": 10, "the rest": 2}, "shares_within_0.3_eV_of_the_conduction_band_bottom_percent": {"S 3p": 5, "the rest": 95}, "shares_of_the_highest_filled_state_percent": {"S 3p": 89, "Zn 3d": 10, "the rest": 1}, "shares_of_the_lowest_empty_state_percent": {"the rest": 100}}, "structure": {"cell": {"a": 3.81, "c": 74.709}, "sites": [["Zn", "1a", 0, 0, 0], ["Zn", "1a", 0, 0, 0.0834], ["Zn", "1a", 0, 0, 0.1668], ["Zn", "1a", 0, 0, 0.2502], ["Zn", "1a", 0, 0, 0.3752], ["Zn", "1a", 0, 0, 0.5002], ["Zn", "1a", 0, 0, 0.6252], ["Zn", "1a", 0, 0, 0.7501], ["Zn", "1a", 0, 0, 0.8751], ["Zn", "1b", "1/3", "2/3", 0.0417], ["Zn", "1b", "1/3", "2/3", 0.2085], ["Zn", "1b", "1/3", "2/3", 0.3335], ["Zn", "1b", "1/3", "2/3", 0.4169], ["Zn", "1b", "1/3", "2/3", 0.5419], ["Zn", "1b", "1/3", "2/3", 0.6668], ["Zn", "1b", "1/3", "2/3", 0.7918], ["Zn", "1b", "1/3", "2/3", 0.9167], ["Zn", "1c", "2/3", "1/3", 0.1251], ["Zn", "1c", "2/3", "1/3", 0.2919], ["Zn", "1c", "2/3", "1/3", 0.4586], ["Zn", "1c", "2/3", "1/3", 0.5835], ["Zn", "1c", "2/3", "1/3", 0.7085], ["Zn", "1c", "2/3", "1/3", 0.8334], ["Zn", "1c", "2/3", "1/3", 0.9584], ["S", "1a", 0, 0, 0.0522], ["S", "1a", 0, 0, 0.1356], ["S", "1a", 0, 0, 0.219], ["S", "1a", 0, 0, 0.3439], ["S", "1a", 0, 0, 0.469], ["S", "1a", 0, 0, 0.5939], ["S", "1a", 0, 0, 0.7189], ["S", "1a", 0, 0, 0.8438], ["S", "1a", 0, 0, 0.9688], ["S", "1b", "1/3", "2/3", 0.0104], ["S", "1b", "1/3", "2/3", 0.1772], ["S", "1b", "1/3", "2/3", 0.3023], ["S", "1b", "1/3", "2/3", 0.3857], ["S", "1b", "1/3", "2/3", 0.5106], ["S", "1b", "1/3", "2/3", 0.6356], ["S", "1b", "1/3", "2/3", 0.7605], ["S", "1b", "1/3", "2/3", 0.8855], ["S", "1c", "2/3", "1/3", 0.0938], ["S", "1c", "2/3", "1/3", 0.2606], ["S", "1c", "2/3", "1/3", 0.4273], ["S", "1c", "2/3", "1/3", 0.5523], ["S", "1c", "2/3", "1/3", 0.6772], ["S", "1c", "2/3", "1/3", 0.8022], ["S", "1c", "2/3", "1/3", 0.9271]], "relaxed_in": "r²SCAN", "starting_structure": "a calculated one from the Materials Project"}, "ground_state": {"method": "r²SCAN", "program": "our DFT code", "energy_above_hull_meV_per_atom": 0, "magnetic_order": "none"}, "notes_on_the_results": {"notes": ["The rest of the states lies in shells that aren't named, such as most elements' outer s, or in no orbital, as between the atoms. At the conduction-band bottom it is so large that the named shells are a poor description. Most metals' empty p shells aren't projected on, so their neighbours' counts and shares take in part of that weight."]}, "run_times": {"this_property": ["Our DFT code, r²SCAN single point with density of states (48 atoms, 192 k-points, 867-point k-mesh for the density of states): 17 min on 16 vCPUs (Intel Xeon)."]}}